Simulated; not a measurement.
{"formula": "YbHCl", "space_group": "P4/nmm", "property": "phonon spectrum", "method": {"name": "harmonic phonons by finite displacements in r²SCAN", "program": "The DFT code for the forces and phonopy 4.13 for the interpolation, with our own scripts for the force constants and sums", "known_error": "In our tests of r²SCAN on insulators without moments, the highest optical frequency at Γ, without any longitudinal shift, was typically 1.3% from the measured one (91 crystals) and the entropy at 298 K 1.2% (62), with nine in ten within about 6 and 4%, but one soft polar mode was 30% too low."}, "notes": ["The force constants are from frozen waves at 8 distinct wavevectors, on a superlattice that is at least 10 Å across.", "The LO–TO splitting is from Born charges and ε∞ found by perturbation theory with r²SCAN.", "The optical frequencies at Γ are without the shift of the longitudinal modes.", "The sums over the modes are given whether or not the crystal survives to each temperature, and leave out anharmonicity and thermal expansion.", "An instability between the calculated wavevectors could be missed, as could a weak one to a uniform strain.", "The Debye temperature is that of a Debye spectrum with the same mean frequency, and can lie far from the usual one, which rests on the sound waves.", "The dispersion's lines are in the reciprocal axes of the conventional cell, and run from Γ up to the wave that doubles the primitive cell. A point with * is interpolated, which is least sure for the lowest branches, and can make a real mode imaginary. At ζ = 0 the longitudinal modes have their shift for that direction.", "The values leave out spin–orbit coupling.", "The remaining notes are on the crystal's structure and ground state.", "r²SCAN binds trivalent Yb too weakly, by about 0.6 eV for each Yb atom beyond its usual error, and divalent YbCl₂ by 0.4, in our tests against measurement.", "r²SCAN puts ytterbium's filled 4f states too high, so the real gap may be much wider than r²SCAN's.", "The ground state's two gaps alone don't show whether spin–orbit coupling has inverted the bands.", "With spin–orbit coupling a gap in r²SCAN is usually too narrow, unless the bands are inverted, so it needn't be nearer the real one than the gap without."], "values": {"has_imaginary_modes": false, "highest_frequency_cm-1": 1104, "optical_frequencies_at_gamma_cm-1": [79, 79, 97, 120, 152, 152, 198, 198, 208, 868, 868, 996, 1026, 1026, 1049], "highest_longitudinal_frequency_at_gamma_cm-1": 1101, "frequencies_at_zone_boundary_cm-1": {"Z": [44, 44, 46, 67, 67, 87, 152, 152, 180, 197, 197, 200, 868, 868, 996, 1026, 1026, 1104], "R": [63, 63, 81, 81, 113, 113, 140, 140, 168, 168, 217, 217, 954, 954, 982, 982, 998, 998], "X": [64, 64, 80, 80, 115, 115, 148, 148, 168, 168, 212, 212, 954, 954, 984, 984, 1000, 1000], "M": [70, 70, 91, 91, 113, 113, 164, 164, 166, 166, 220, 220, 862, 862, 983, 983, 1061, 1061], "A": [75, 75, 94, 94, 111, 111, 165, 165, 169, 169, 217, 217, 861, 861, 983, 983, 1056, 1056]}, "dispersion_cm-1": {"(ζ, 0, 0)": {"ζ = 0": [0, 0, 0, 79, 79, 97, 120, 152, 182, 198, 198, 208, 868, 932, 997, 1026, 1026, 1049], "ζ = 1/8*": [26, 27, 41, 80, 84, 94, 123, 152, 178, 196, 200, 209, 875, 937, 996, 1021, 1023, 1041], "ζ = 1/4*": [46, 51, 76, 82, 87, 95, 130, 155, 170, 189, 204, 212, 894, 951, 995, 1007, 1015, 1025], "ζ = 3/8*": [57, 70, 74, 84, 104, 108, 139, 159, 160, 179, 209, 213, 923, 967, 984, 996, 1001, 1009], "ζ = 1/2": [64, 64, 80, 80, 115, 115, 148, 148, 168, 168, 212, 212, 954, 954, 984, 984, 1000, 1000]}, "(ζ, ζ, 0)": {"ζ = 0": [0, 0, 0, 79, 79, 97, 120, 152, 182, 198, 198, 208, 868, 932, 997, 1026, 1026, 1049], "ζ = 1/8*": [35, 36, 57, 85, 86, 91, 124, 153, 176, 194, 201, 210, 867, 955, 995, 1007, 1030, 1035], "ζ = 1/4": [54, 65, 77, 97, 99, 101, 132, 157, 169, 187, 209, 213, 864, 955, 991, 1004, 1007, 1040], "ζ = 3/8*": [65, 72, 85, 96, 109, 112, 148, 162, 168, 178, 216, 217, 862, 892, 985, 989, 1045, 1054], "ζ = 1/2": [70, 70, 91, 91, 113, 113, 164, 164, 166, 166, 220, 220, 862, 862, 983, 983, 1061, 1061]}, "(0, 0, ζ)": {"ζ = 0": [0, 0, 0, 79, 79, 97, 152, 152, 172, 198, 198, 208, 868, 868, 997, 1026, 1026, 1101], "ζ = 1/8*": [14, 14, 16, 78, 78, 96, 152, 152, 173, 198, 198, 207, 868, 868, 996, 1026, 1026, 1102], "ζ = 1/4*": [28, 28, 30, 75, 75, 93, 152, 152, 175, 198, 198, 204, 868, 868, 996, 1026, 1026, 1102], "ζ = 3/8*": [39, 39, 41, 70, 70, 89, 152, 152, 178, 197, 197, 202, 868, 868, 996, 1026, 1026, 1103], "ζ = 1/2": [44, 44, 46, 67, 67, 87, 152, 152, 180, 197, 197, 200, 868, 868, 996, 1026, 1026, 1104]}}, "density_of_states": {"bin_width_cm-1": 100, "percent_of_modes": [25, 30, 11, 0, 0, 0, 0, 0, 5, 16, 12, 0]}, "mean_frequency_cm-1": 412, "mean_frequency_by_element_cm-1": {"Yb": 87, "H": 975, "Cl": 174}, "debye_temperature_of_the_mean_frequency_K": 790, "widest_gap_cm-1": 641, "branch_groups": [{"branches": 12, "range_cm-1": [0, 220], "kinetic_energy_percent": {"Cl": 50, "Yb": 50}}, {"branches": 6, "range_cm-1": [861, 1104], "kinetic_energy_percent": {"H": 100}}], "zero_point_energy_meV_per_atom": 76.6, "vibrational_free_energy_meV_per_atom": {"50 K": 76, "100 K": 72, "200 K": 56, "298 K": 32, "600 K": -76, "1000 K": -271}, "vibrational_entropy_J_per_K_mol_atoms": {"50 K": 3.7, "100 K": 10.4, "200 K": 20.3, "298 K": 26.9, "600 K": 40.8, "1000 K": 52.5}, "isochoric_heat_capacity_J_per_K_mol_atoms": {"50 K": 6.8, "100 K": 12.3, "200 K": 15.7, "298 K": 17.7, "600 K": 21.8, "1000 K": 23.6}, "isochoric_specific_heat_at_298_K_J_per_g_K": 0.254, "mean_on_site_force_constant_N_per_m": {"Yb": 95, "H": 57, "Cl": 67}, "rms_displacement_along_one_axis_at_298_K_Å": {"Yb": 0.093, "H": 0.147, "Cl": 0.101}, "rms_displacement_along_one_axis_at_0_K_Å": {"Yb": 0.036, "H": 0.133, "Cl": 0.055}, "rms_displacement_by_axis_at_298_K_Å": {"Yb": {"c": 0.109, "perpendicular to c": 0.084}, "H": {"c": 0.149, "perpendicular to c": 0.145}, "Cl": {"c": 0.109, "perpendicular to c": 0.097}}}, "structure": {"origin_choice": 2, "cell": {"a": 3.76, "c": 6.861}, "sites": [["Yb", "2c", 0.25, 0.25, 0.1918], ["H", "2a", 0.75, 0.25, 0], ["Cl", "2c", 0.25, 0.25, 0.651]], "relaxed_in": "r²SCAN", "starting_structure": "a calculated one from the Materials Project"}, "ground_state": {"method": "r²SCAN", "program": "dft", "energy_above_hull_meV_per_atom": 0, "magnetic_order": "none"}, "notes_on_the_results": {"notes": ["The zone's boundary is listed only where a wave doubles the cell. The softest mode there has 94% of its kinetic energy on Yb, and moves the atoms mostly perpendicular to c."]}, "run_times": {"this_property": ["r²SCAN single point, 7 runs (6 atoms, 512 k-points): 10 to 66 s each on 4 vCPUs (AMD EPYC), summing to 6.0 min.", "r²SCAN single point, 19 runs: from 30 s (12 atoms, 256 k-points) to 97 s (24 atoms, 128 k-points) on 16 vCPUs (AMD EPYC), summing to 16 min.", "r²SCAN DFPT permittivity and Born charges with their ground state (6 atoms, 384 k-points, 1,536-point k-mesh for the field's response in a reduced basis, 3,240-point k-mesh for the sum of the electric susceptibility): 2.0 min on 16 vCPUs (AMD EPYC).", "phonopy, phonon spectrum and thermal properties from given force constants (6 atoms): 2 s on 4 vCPUs (AMD EPYC).", "phonopy, phonon density of states from given force constants (6 atoms): 1 s on 4 vCPUs (AMD EPYC).", "phonopy, phonon dispersion from given force constants (6 atoms): 2 s on 4 vCPUs (AMD EPYC).", "Together these used 5.2 vCPU-hours."]}}